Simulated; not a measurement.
{"formula": "Ga4Cr2O9", "space_group": "P-3c1", "property": "orbital make-up of the electronic states", "method": {"name": "r²SCAN+U (U = 1 eV on Cr), with Löwdin's projections of the states", "program": "our DFT code", "known_error": "In our tests on eleven compounds of Cr to Ni, VASP's U, which acts on other orbitals than our DFT code's, gave the d states 1 to 9 points more of the valence edge, in one made the lowest empty state another band's, and moved the d states' centre up by up to 0.4 eV and the anion's p down by up to 0.6 in the five where those were compared, while another choice of orbitals often changes a share by 10 to 60% of itself."}, "notes": ["Our DFT code projects the states on free atoms' orbitals, made orthogonal by Löwdin's method, and our own script averages over energy, so counts and shares are approximate.", "A shell's centre is the mean energy of the middle 80% of its filled states, over all its element's atoms, and its marks are the means around their 10% and 90% points. Its count includes its share of the bonds, so a formally empty shell has one too.", "What a shell has below the lowest energy that is counted, as in the 2s bands of N, O and F, is left out, so its count can be short.", "Energies are from the valence-band top, and states are counted down to −12 eV, or −17 for Ga 4s. A shell may have gaps between its marks, so its centre is a mean and needn't be a level. Weight in a distant band can pull a mark far out, and the centre too.", "The U lowers the filled states of the shell that it acts on and raises the empty ones, so these figures depend on its size.", "The shares of the highest filled and the lowest empty state are means over any states that are degenerate with them. Those within 0.3 eV can differ, since a flatter band nearby can outweigh that state.", "The rest of the states lies in shells that aren't named, such as most elements' outer s, or in no orbital, as between the atoms. Most metals' empty p shells aren't projected on, so their neighbours' counts and shares take in part of that weight.", "The remaining notes are on the crystal's structure and ground state.", "In our tests on oxides, the gap in r²SCAN with a U missed measured ones by 0.5 eV on average, and was about as often too wide as too narrow.", "r²SCAN+U can choose the wrong magnetic order, or give one to a crystal that really has none."], "structure": {"cell": {"a": 4.99, "c": 13.472}, "sites": [["Ga", "4d", "1/3", "2/3", 0.0229], ["Ga", "4d", "1/3", "2/3", 0.3151], ["Cr", "4c", 0, 0, 0.1506], ["O", "6f", 0.3066, 0, 0.25], ["O", "12g", 0.03, 0.3633, 0.9168]], "relaxed_in": "r²SCAN+U (U = 1 eV on Cr)", "starting_structure": "a calculated one from the Alexandria database"}, "values": {"filled_shells": {"Ga 4s": {"electrons_per_atom": 0.5, "centre_eV": -6.42, "lower_mark_eV": -7.6, "upper_mark_eV": -2.9}, "Ga 4p": {"electrons_per_atom": 0.7, "centre_eV": -4.48, "lower_mark_eV": -6.3, "upper_mark_eV": -2.1}, "Cr 3d": {"electrons_per_atom": 4.1, "centre_eV": -2.0, "lower_mark_eV": -5.5, "upper_mark_eV": -0.2}, "O 2p": {"electrons_per_atom": 5.0, "centre_eV": -3.3, "lower_mark_eV": -6.2, "upper_mark_eV": -1.3}}, "shares_within_0.3_eV_of_the_valence_band_top_percent": {"Cr 3d": 57, "O 2p": 38, "Ga 4p": 1, "Ga 4s": 1, "the rest": 3}, "shares_within_0.3_eV_of_the_conduction_band_bottom_percent": {"Cr 3d": 68, "O 2p": 19, "Ga 4s": 2, "Ga 4p": 2, "the rest": 9}, "shares_of_the_highest_filled_state_percent": {"Cr 3d": 53, "O 2p": 44, "Ga 4p": 1, "the rest": 2}, "shares_of_the_lowest_empty_state_percent": {"Cr 3d": 66, "O 2p": 16, "Ga 4s": 3, "Ga 4p": 3, "the rest": 12}}, "ground_state": {"method": "r²SCAN+U", "program": "our DFT code", "energy_above_hull_meV_per_atom": 23, "magnetic_order": "antiferromagnetic"}, "run_times": {"this_property": ["Our DFT code, r²SCAN+U single point with density of states (60 atoms, 45 k-points, 385-point k-mesh for the density of states, spin-polarised): 4.5 min on 16 vCPUs (AMD EPYC)."]}}